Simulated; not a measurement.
{"formula": "CaFe3(CO3)4", "space_group": "R3", "property": "phonon spectrum", "method": {"name": "harmonic phonons by finite displacements in r²SCAN+U", "program": "Our DFT code for the forces and phonopy 4.13 for the dynamical matrices, with our own scripts for the force constants, their interpolation and the sums", "known_error": "In our tests of r²SCAN, 11 of 136 crystals with a measured structure had an imaginary mode, and in 7 crystals whose lowest mode was at 20i to 73i cm⁻¹, VASP's lay within 9 cm⁻¹ of it. Those tests had phonopy's usual interpolation, and not this one, which hasn't been tested against measurement. It's least sure for the softest sound waves, which it can make too stiff or too soft, above all in layers, chains or molecules."}, "notes": ["The force constants are from frozen waves at 8 distinct wavevectors, on a superlattice that is at least 12 Å across.", "Its magnetic state has less symmetry than its space group, as has any distortion that comes with it, which can split modes, and where it makes two kinds of one named point, the softer is listed.", "The LO–TO splitting is from Born charges and ε∞ found by perturbation theory in our DFT code with PBEsol+U, on the crystal as relaxed in PBEsol+U, with a U of 3.5 eV on Fe, so the longitudinal modes and the highest frequency are less sure than the rest.", "The optical frequencies at Γ are without the shift of the longitudinal modes.", "The zone's boundary is listed only where a wave doubles the cell.", "A negative frequency is an imaginary one.", "Wavevectors q are in the reciprocal axes of the conventional cell. After ≡ comes the shortest equivalent one.", "The remaining notes are on the crystal's structure and ground state.", "In our tests on oxides, the gap in r²SCAN with a U missed measured ones by 0.5 eV on average, and was about as often too wide as too narrow.", "r²SCAN+U can choose the wrong magnetic order, or give one to a crystal that really has none.", "With a U, an order of the d orbitals can distort a crystal far more than it really does."], "caution": "Some of these results are doubtful; see the notes after them.", "structure": {"cell": {"a": 9.598, "c": 7.982}, "sites": [["Ca", "3a", 0, 0, 0], ["Fe", "9b", 0.0066, 0.5422, 0.0175], ["C", "3a", 0, 0, 0.519], ["C", "9b", 0.1264, 0.3337, 0.8533], ["O", "9b", 0.0151, 0.6, 0.5403], ["O", "9b", 0.1288, 0.4531, 0.4991], ["O", "9b", 0.1346, 0.1331, 0.5192], ["O", "9b", 0.1405, 0.4733, 0.8568]], "relaxed_in": "r²SCAN+U (U = 2.5 eV on Fe)", "starting_structure": "a calculated one from the Alexandria database"}, "values": {"has_imaginary_modes": true, "most_imaginary_frequency_cm-1": -197, "most_imaginary_at": "q = (0, 0, 3/2) ≡ (0, 1, 1/2)", "highest_frequency_cm-1": 1588, "optical_frequencies_at_gamma_cm-1": [72, 75, 77, 107, 108, 125, 133, 141, 141, 150, 160, 160, 169, 188, 196, 196, 217, 218, 237, 241, 242, 267, 267, 273, 306, 306, 319, 328, 332, 332, 360, 360, 376, 688, 688, 696, 704, 704, 728, 737, 737, 840, 849, 849, 853, 1101, 1105, 1105, 1117, 1395, 1396, 1424, 1424, 1434, 1462, 1489, 1489], "highest_longitudinal_frequency_at_gamma_cm-1": 1582, "frequencies_at_zone_boundary_cm-1": {"q = (0, 0, 3/2) ≡ (0, 1, 1/2)": [-197, -172, -165, 95, 95, 118, 132, 132, 142, 146, 146, 159, 159, 166, 186, 200, 200, 216, 216, 223, 237, 237, 240, 249, 255, 255, 272, 294, 294, 302, 311, 316, 316, 360, 360, 375, 692, 694, 694, 715, 715, 735, 741, 741, 845, 845, 849, 856, 1104, 1108, 1108, 1114, 1256, 1259, 1338, 1443, 1443, 1545, 1546, 1546], "q = (0, 1/2, 1) ≡ (1/2, 1/2, 0)": [-191, -81, 47, 85, 88, 108, 125, 131, 140, 150, 156, 164, 168, 171, 185, 189, 198, 205, 212, 217, 225, 230, 233, 237, 254, 260, 272, 288, 302, 305, 315, 321, 330, 353, 361, 382, 690, 694, 698, 708, 711, 728, 738, 741, 841, 848, 852, 855, 1104, 1108, 1108, 1113, 1263, 1360, 1406, 1434, 1455, 1489, 1504, 1588], "q = (1/2, 0, 1/2)": [-67, 50, 71, 87, 97, 103, 106, 125, 127, 145, 151, 159, 164, 168, 173, 184, 186, 196, 205, 218, 222, 226, 236, 246, 255, 262, 279, 286, 305, 315, 326, 336, 345, 347, 365, 381, 690, 694, 696, 701, 710, 728, 735, 741, 845, 847, 852, 854, 1101, 1107, 1110, 1113, 1353, 1406, 1424, 1435, 1455, 1471, 1486, 1544]}, "dispersion_cm-1": {"(ζ, 0, 0)": {"ζ = 0": [0, 0, 0, 75, 76, 80, 107, 112, 125, 133, 141, 143, 150, 160, 162, 169, 188, 196, 196, 218, 231, 237, 242, 255, 267, 273, 275, 306, 312, 319, 328, 332, 350, 360, 376, 393, 688, 688, 695, 704, 704, 728, 737, 738, 840, 849, 850, 853, 1101, 1105, 1106, 1117, 1396, 1423, 1424, 1434, 1455, 1462, 1489, 1582], "ζ = 3/4*": [-145, -112, 38, 52, 109, 116, 124, 133, 144, 146, 159, 161, 171, 178, 187, 194, 199, 206, 210, 216, 224, 227, 233, 239, 243, 248, 267, 292, 296, 303, 316, 320, 327, 341, 375, 386, 691, 692, 696, 708, 713, 732, 737, 741, 841, 849, 850, 856, 1104, 1107, 1109, 1111, 1289, 1347, 1373, 1440, 1455, 1486, 1523, 1586], "ζ = 3/2": [-191, -78, 49, 85, 90, 108, 125, 131, 140, 150, 155, 164, 168, 171, 185, 189, 198, 205, 212, 217, 225, 229, 233, 237, 254, 260, 272, 288, 302, 304, 315, 321, 330, 353, 361, 382, 690, 694, 698, 709, 711, 728, 739, 741, 841, 848, 852, 855, 1104, 1107, 1108, 1113, 1264, 1361, 1406, 1434, 1455, 1489, 1503, 1588]}, "(ζ, ζ, 0)": {"ζ = 0": [0, 0, 0, 74, 75, 82, 107, 112, 125, 133, 141, 144, 150, 160, 162, 169, 188, 196, 196, 218, 231, 237, 242, 255, 267, 273, 275, 306, 311, 319, 328, 332, 350, 360, 376, 393, 688, 688, 695, 704, 704, 728, 737, 738, 840, 849, 850, 853, 1101, 1105, 1106, 1117, 1396, 1423, 1424, 1434, 1455, 1462, 1489, 1582], "ζ = 1/3*": [-128, -60, 54, 78, 95, 105, 122, 129, 142, 146, 152, 161, 164, 170, 178, 188, 192, 202, 210, 218, 223, 229, 235, 241, 247, 262, 274, 289, 301, 308, 317, 326, 340, 350, 362, 385, 691, 695, 697, 706, 708, 729, 736, 739, 841, 849, 851, 854, 1102, 1107, 1109, 1112, 1306, 1375, 1409, 1435, 1456, 1482, 1500, 1588], "ζ = 1/2": [-180, -88, 48, 84, 88, 108, 125, 131, 140, 150, 155, 164, 167, 171, 185, 189, 198, 205, 212, 218, 225, 230, 233, 237, 255, 260, 272, 288, 302, 304, 315, 321, 330, 353, 361, 382, 690, 694, 698, 709, 711, 728, 739, 741, 841, 848, 852, 855, 1104, 1107, 1108, 1113, 1266, 1360, 1406, 1434, 1455, 1489, 1503, 1588]}, "(0, 0, ζ)": {"ζ = 0": [0, 0, 0, 72, 77, 80, 107, 107, 127, 136, 141, 141, 160, 160, 167, 182, 193, 196, 196, 217, 218, 239, 241, 242, 267, 267, 284, 306, 306, 322, 332, 332, 360, 361, 362, 403, 688, 688, 696, 704, 704, 728, 737, 737, 849, 849, 849, 860, 1101, 1105, 1105, 1117, 1395, 1396, 1424, 1424, 1435, 1465, 1489, 1489], "ζ = 3/4*": [-125, -53, 66, 100, 101, 114, 130, 131, 146, 150, 152, 165, 173, 174, 180, 188, 196, 196, 205, 205, 217, 226, 230, 234, 247, 252, 261, 295, 295, 310, 318, 329, 331, 336, 383, 393, 688, 693, 693, 710, 710, 733, 739, 739, 843, 850, 851, 859, 1106, 1106, 1109, 1111, 1313, 1369, 1389, 1442, 1455, 1463, 1513, 1573], "ζ = 3/2": [-197, -172, -165, 95, 95, 118, 132, 132, 142, 146, 146, 159, 159, 166, 186, 200, 200, 216, 216, 223, 237, 237, 240, 249, 255, 255, 272, 294, 294, 302, 311, 316, 316, 360, 360, 375, 692, 694, 694, 715, 715, 735, 741, 741, 845, 845, 849, 856, 1104, 1108, 1108, 1114, 1256, 1259, 1338, 1443, 1443, 1545, 1546, 1546]}}, "density_of_states": {"bin_width_cm-1": 100, "percent_of_modes": [4, 21, 19, 12, 0, 0, 5, 8, 7, 0, 0, 7, 1, 3, 6, 3], "percent_imaginary": 3.1}, "mean_frequency_cm-1": null, "zero_point_energy_meV_per_atom": null, "vibrational_entropy_J_per_K_mol_atoms": null, "isochoric_heat_capacity_J_per_K_mol_atoms": null}, "ground_state": {"method": "r²SCAN+U", "program": "our DFT code", "energy_above_hull_meV_per_atom": 18, "magnetic_order": "antiferromagnetic"}, "notes_on_the_results": {"notes": ["For the interpolation, each force constant, apart from the dipoles' part, which is summed by Ewald's method, is shared among its pair's periodic images, with weights that fall as the seventh power of their distance, and the shares are then adjusted to meet Born and Huang's conditions of rotational invariance and zero stress. That leaves the modes at the superlattice's own wavevectors as they were calculated.", "There are imaginary modes at 7 of the 8 wavevectors that were calculated. The lowest calculated mode is 197i cm⁻¹ at q = (0, 0, 3/2) ≡ (0, 1, 1/2). It has 77% of its kinetic energy on O and 13% on C. O moves furthest. So the crystal would distort at 0 K, unless zero-point motion prevents it. Heat can make such a structure stable, which harmonic phonons can't show.", "The sums over the modes don't count as values, since they need every mode to be real. With every imaginary mode, which is 3.1% of all, taken as a real one of the same size, the sums over the zone give a mean frequency of 544 cm⁻¹, a zero-point energy of 101.2 meV per atom, and at 298 K an entropy of 17.8 and a heat capacity of 15.8 J/(K·mol of atoms). The lowest gap in the spectrum runs from 403 to 686 cm⁻¹.", "The forces are those of its calculated antiferromagnetic order at 0 K.", "Its d or f orbitals are ordered, and how its modes split depends on which of their states the search found.", "The dispersion's lines are in the reciprocal axes of the conventional cell, and run from Γ up to the wave that doubles the primitive cell. A point with * is interpolated, which is least sure for the lowest branches, and can make a real mode imaginary, or an imaginary one real. At ζ = 0 the longitudinal modes have their shift for that direction. The moments make some equivalent directions unlike. Each line is only one of those, and its indices don't say which.", "The remaining notes are on the crystal's structure and ground state.", "The crystal's relaxation began in space group R32 with 20 atoms in the primitive cell, and didn't keep that symmetry."]}, "run_times": {"this_property": ["Our DFT code, r²SCAN+U single point, 541 runs (spin-polarised): from 53 s (40 atoms, 64 k-points) to 4.1 min (80 atoms, 32 k-points) on 16 vCPUs (AMD EPYC), summing to 22 h.", "Our DFT code, PBEsol+U single point, 3 runs (40 atoms, spin-polarised): from 18 s (24 k-points) to 70 s (100 k-points) on 16 vCPUs (AMD EPYC), summing to 1.9 min.", "Our DFT code, PBEsol+U search for the lowest filling of the orbitals (40 atoms, 8 k-points, spin-polarised, light settings): 2.4 min on 4 vCPUs (AMD EPYC).", "Our DFT code, PBEsol+U relaxation (40 atoms, 24 k-points, spin-polarised, 6 steps): 40 s on 16 vCPUs (AMD EPYC).", "Our DFT code, PBEsol+U single point with band energies, 2 runs (40 atoms, 100 k-points, spin-polarised): 99 s (bands at 53 k-points) and 2.5 min (bands at 115 k-points) on 16 vCPUs (AMD EPYC).", "Our DFT code, PBEsol+U DFPT permittivity and Born charges with their ground state (40 atoms, 48 k-points, spin-polarised): 39 min on 16 vCPUs (AMD EPYC).", "phonopy, phonon spectrum and thermal properties from given force constants (20 atoms): 10 s on 4 vCPUs (AMD EPYC).", "phonopy, phonon spectrum and thermal properties from given force constants (20 atoms): 1.9 min on 1 vCPU (Intel Xeon).", "phonopy, phonon density of states from given force constants (20 atoms): 39 s on 1 vCPU (Intel Xeon).", "phonopy, phonon dispersion from given force constants (20 atoms): 1 s on 1 vCPU (Intel Xeon).", "Together these used 361 vCPU-hours."]}}